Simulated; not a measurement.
{"material": "Cu₅Sn₄ with Pt on 2 of 15 Cu sites", "family": "alloyed compounds of solder joints and wire bonds", "design": {"compound": "Cu5Sn4", "pad_additive": "Pt", "pad_percent": 10, "solder_additive": "none", "solder_percent": 40}, "formula": "Cu13Pt2Sn12", "started_from": "a structure of the plain compound from a list of calculated crystals, which a learned potential may have relaxed", "space_group_of_that_start": "C2", "method": "r²SCAN, at 0 K, with the cell and atoms relaxed and without spin–orbit coupling", "check_against_measurements": {"summary": "For plain compounds the change of volume passed its check against diffraction, where differences between two missed by 1.6 percentage points (root mean square, 106 crystals), or 2.1 for those of Fe and Co (19). So did an additive's effect on it in alloys without Fe or Co, missing by 0.8 in 10 series. The heat was compared with calorimetry on 52 crystals, and on 11 additions, whose effects it missed by 3.7 kJ for each mole of atoms, against a bar of 2.5, and the energy above rivals is unchecked.", "properties": {"change of volume": {"bar": "missed, with an error in an additive's effect of 1.01 percentage points in alloys with Fe or Co, the only ones that missed, against a bar of 1 and 1.7 for predicting no change", "least_change_taken_as_resolved": "2.2 percentage points"}, "heat of reaction": {"bar": "missed, with an error in a change of 11 kJ for each mole of atoms, against a bar of 8 and 27 for predicting no change", "least_change_taken_as_resolved": "11.1 kJ/mol of atoms"}}}, "warnings": "The compound is in the lowest of the ordered structures that were tried, which isn't always the one that is known, and it may form only when hot or under pressure. Most measured compounds of Cu, Ni, Fe and Co give out more heat than is calculated, so a positive heat needn't mean that one doesn't form. The rivals are the elements and a list of binary compounds, calculated in the same way, with no solid solutions or ternary compounds. Phonons aren't tested.", "volume_change_on_forming_from_the_solid_elements_percent": -6.39, "heat_of_formation_kJ_per_mole_of_atoms": -12.57, "energy_above_its_rivals_kJ_per_mole_of_atoms": 1.59, "rivals_lowest_mixture_by_shares_of_the_atoms": {"Cu": 0.185, "CuSn": 0.593, "PtSn2": 0.222}, "largest_move_of_an_atom_on_relaxing_angstrom": 0.11, "largest_strain_of_the_cells_shape_percent": 1.1, "passes_the_test_of_stability": true, "test_of_stability": "On relaxing, no atom moves by over 0.6 Å and the cell's shape strains by at most 12%. The crystal also lies at most 5 kJ for each mole of atoms above its rivals, or, if the compound without additives already lies above its own rivals, at most 5 kJ more than that.", "volume_cubic_angstrom_per_atom": 17.684, "density_g_per_cm3": 9.184, "structure_before_relaxing": {"cell_angstrom": [[7.347, 0.0, 0.0], [-3.6735, 6.3738, 0.0], [0.0, -0.0975, 10.1982]], "symbols": ["Cu", "Cu", "Pt", "Cu", "Cu", "Cu", "Cu", "Cu", "Cu", "Cu", "Cu", "Cu", "Cu", "Pt", "Cu", "Sn", "Sn", "Sn", "Sn", "Sn", "Sn", "Sn", "Sn", "Sn", "Sn", "Sn", "Sn"], "fractional_positions": [[0.32092, 0.0, 0.0], [0.99669, 0.01742, 0.62337], [0.97927, 0.98258, 0.37663], [0.01099, 0.01463, 0.87467], [0.99636, 0.98537, 0.12533], [0.31417, 0.34015, 0.74992], [0.97402, 0.65985, 0.25008], [0.31176, 0.6496, 0.62294], [0.66216, 0.3504, 0.37706], [0.31354, 0.66648, 0.87472], [0.64706, 0.33352, 0.12528], [0.61927, 0.32064, 0.87464], [0.29863, 0.67936, 0.12536], [0.63184, 0.33773, 0.62374], [0.29411, 0.66227, 0.37626], [0.67828, 0.0, 0.0], [0.65138, 0.0, 0.5], [0.94821, 0.32586, 0.75032], [0.62235, 0.67414, 0.24968], [0.95553, 0.6417, 0.98057], [0.31383, 0.3583, 0.01943], [0.97472, 0.66263, 0.51998], [0.31209, 0.33737, 0.48002], [0.32224, 0.98054, 0.73048], [0.34171, 0.01947, 0.26952], [0.67141, 0.70163, 0.75017], [0.96978, 0.29837, 0.24983]]}, "structure_after_relaxing": {"cell_angstrom": [[7.3139, 0.0154, -0.0296], [-3.6436, 6.3281, 0.0223], [-0.0409, -0.0851, 10.3041]], "symbols": ["Cu", "Cu", "Pt", "Cu", "Cu", "Cu", "Cu", "Cu", "Cu", "Cu", "Cu", "Cu", "Cu", "Pt", "Cu", "Sn", "Sn", "Sn", "Sn", "Sn", "Sn", "Sn", "Sn", "Sn", "Sn", "Sn", "Sn"], "fractional_positions": [[0.31873, -0.00368, 0.00057], [0.99481, 0.02062, 0.63165], [0.97963, 0.9917, 0.37771], [0.00264, 0.00994, 0.87417], [0.99728, 0.98273, 0.11882], [0.30811, 0.34308, 0.75288], [0.97641, 0.65513, 0.2463], [0.31376, 0.65535, 0.62273], [0.66453, 0.35095, 0.36803], [0.31519, 0.66933, 0.87386], [0.64417, 0.32918, 0.12529], [0.61376, 0.31879, 0.88104], [0.30211, 0.67788, 0.12685], [0.63911, 0.33524, 0.62244], [0.30018, 0.66437, 0.37725], [0.67477, -0.00314, 0.00128], [0.64793, -0.00151, 0.50102], [0.94997, 0.32975, 0.76083], [0.62368, 0.67149, 0.24984], [0.95505, 0.64086, 0.98133], [0.31351, 0.35712, 0.01771], [0.98183, 0.66858, 0.51519], [0.31816, 0.34178, 0.48393], [0.31492, 0.98009, 0.73383], [0.33951, 0.01698, 0.2686], [0.66948, 0.69641, 0.74687], [0.97306, 0.30097, 0.24]]}, "additives_sites": "One ordered arrangement, the lowest that the learned potential PET-MAD found on relaxing candidates. It also gave the starting volume.", "unused_percentage": "Where the design's additive is \"none\", nothing is added, and the percentage beside it has no effect.", "run_times": ["search of arrangements with the learned potential PET-MAD (27 atoms): 50 s on 16 vCPUs (AMD EPYC).", "r²SCAN relaxation of the cell (27 atoms): 2,460 s on 16 vCPUs (Intel Xeon).", "r²SCAN relaxation of the cell (27 atoms): 1,122 s on 60 vCPUs (Intel Xeon).", "r²SCAN bands in the DFT code (27 atoms): 186 s on 60 vCPUs (Intel Xeon)."]}